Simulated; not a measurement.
{"formula": "Mn2Ir5ZnB2", "space_group": "P4/mbm", "property": "altermagnetism and spin splitting", "method": {"name": "r²SCAN", "program": "dft", "known_error": "Its classing of a given order agreed with a second analysis for all 137 antiferromagnets in our tests, so it is as sure as the calculated order and structure."}, "notes": ["The values leave out spin–orbit coupling.", "The remaining notes are on the crystal's structure and ground state.", "r²SCAN can give a metal moments that are too large, or that the real one lacks, and can choose the wrong order."], "values": {"is_altermagnet": false, "largest_spin_moment_within_a_sphere_μB": 3.99, "best_other_order_less_best_altermagnet_meV_per_magnetic_atom": -29}, "structure": {"cell": {"a": 9.34, "c": 2.904}, "sites": [["Mn", "4g", 0.1775, 0.6775, 0], ["Ir", "2c", 0, 0.5, 0.5], ["Ir", "8j", 0.0698, 0.2149, 0.5], ["Zn", "2a", 0, 0, 0], ["B", "4g", 0.3721, 0.8721, 0]], "relaxed_in": "r²SCAN", "starting_structure": "a calculated one from the Alexandria database"}, "ground_state": {"method": "r²SCAN", "program": "dft", "energy_above_hull_meV_per_atom": 0, "magnetic_order": "antiferromagnetic"}, "notes_on_the_results": {"notes": ["In the calculated order, spins are opposed in all of the Mn–Mn pairs at 2.90 Å. The real crystal's pattern can be another.", "It isn't an altermagnet, since a translation takes one spin's atoms to the other's, which makes the two spins' bands the same at every k-point. Of the orders that were searched, the best altermagnet lies 29 meV per Mn higher. That compares the best order of each sort on the structure and k-points of the search's rougher runs, and so leaves out what each gains by relaxing."]}}